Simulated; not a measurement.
{"formula": "Li3PaU3S8", "space_group": "R-3m", "property": "magnetic ground state among collinear orders", "method": {"name": "r²SCAN", "program": "dft", "known_error": "On compounds of Ce, Yb and the actinides in our tests, it told rightly whether a magnet has a net moment or is an antiferromagnet in 29 of 41, and gave moments to 30 of 43 that have no magnetic order. Its competing phases and elements may have used any of our builds. Put on one zero, their energies agreed within 0.13 meV per atom in nine of ten, but about one magnetic run in fifty ended in another state."}, "notes": ["The moments are spins alone, and a site's is that within a sphere whose radius is about 0.4 of its atom's shortest bond.", "The values with spin–orbit coupling rest on a further run, with no atom moved and the spins started along c. All the others leave it out. A small change in an actinide's spin doesn't show that the coupling matters little.", "The polarisation is averaged over about 0.1 eV.", "Few compounds of Pa have been made, so a missing competing phase is likelier than usual.", "A partly filled 5f shell has several states in r²SCAN, and a calculation can end in one that is up to 0.1 eV per atom above the lowest, with another gap and another ranking of the magnetic orders.", "The moments on protactinium and uranium are the spins alone, without the orbital moment, which opposes the spin and is usually as large or larger. The real moments on protactinium and uranium, and their order, may be quite different, or they may vanish.", "r²SCAN can give a metal moments that are too large, or that the real one lacks, and can choose the wrong order."], "caution": "Some of these results are doubtful; see the notes after them.", "values": {"magnetic_order": "ferromagnetic", "kind_of_order_is_decided_in_this_method": false, "net_moment_μB_per_formula_unit": 10.0, "magnetisation_T": 0.34, "site_moments_μB": {"Pa": 0.95, "U": 2.5}, "spin_polarisation_at_fermi_level_percent": 100, "whole_band_gap_of_the_insulating_spin_eV": 2.85, "with_spin_orbit": {"sizes_of_spin_moments_μB": {"Pa": 0.76, "U": 2.35}, "net_spin_moment_μB_per_formula_unit": 9.6}, "without_it_on_the_same_k_points": {"sizes_of_spin_moments_μB": {"Pa": 0.84, "U": 2.5}, "net_spin_moment_μB_per_formula_unit": 10.0}, "list_of_orders": [{"order": "spins opposed in none of the Pa–U pairs at 3.99 Å and all at 6.63 Å", "energy_meV_per_magnetic_atom": -12.1}, {"order": "parallel spins", "energy_meV_per_magnetic_atom": 0}, {"order": "spins opposed in 1/3 of the Pa–U pairs at 3.99 Å and 2/3 at 6.63 Å", "energy_meV_per_magnetic_atom": 21}, {"order": "spins opposed in 1/3 of the Pa–U pairs at 3.99 Å and 1/3 at 6.63 Å", "energy_meV_per_magnetic_atom": 21}]}, "structure": {"cell": {"a": 8.02, "c": 18.624}, "sites": [["Li", "9d", 0.5, 0, 0.5], ["Pa", "3a", 0, 0, 0], ["U", "9e", 0.5, 0, 0], ["S", "6c", 0, 0, 0.2477], ["S", "18h", 0.1621, 0.8379, 0.083]], "relaxed_in": "r²SCAN", "starting_structure": "a calculated one from the Alexandria database"}, "ground_state": {"method": "r²SCAN", "program": "dft", "energy_above_hull_meV_per_atom": 56}, "notes_on_the_results": {"notes": ["By their coarse meshes of k-points, the list's energies can be several meV off.", "The magnetic order is undecided, since the lowest states are too close to rank with confidence. One of them has opposed spins and no net moment, and the values are for another.", "This is the lowest state found from 13 collinear starts. The list's distances and energies, per Pa or U atom, are from rougher runs with fewer k-points, on the structure relaxed from parallel spins. With the two compared states relaxed and with the full k-points, the best other state lies 1.3 meV per Pa or U atom higher. The list leaves out further states, from +25 up.", "It is a half-metal, with its gap in the minority spin. r²SCAN puts the filled 5f levels of protactinium and uranium too high and the empty ones too low, which can close a gap, and then makes its magnetic order and spin polarisation unreliable.", "The ground state's bands, in r²SCAN, touch or overlap only slightly, and that functional can close a real gap.", "Spin–orbit coupling takes the ground state's density of states at the Fermi level from 0.19 to 0.32 per eV per atom."]}}